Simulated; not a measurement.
{"fragment": "CH2OH", "formula": "CH3O", "covered_by": "Cl*, 8 in the cell, or 7.8 a nm²", "face": "Ir(111)", "about": "Part of a network of reactions for the thermal atomic layer deposition of Ir on itself. The slab was cut from the crystal at rev-vdW-DF2's lattice (a = 3.859 Å), and is 11.1 Å thick, with its lowest 67% of atoms held. In rev-vdW-DF2's tests of this slab with Cl, CO and an adatom, a finer k-mesh than the energies' moved an energy of adsorption by up to 0.02 eV (1.0%), a wider cell (where the site was the same) by 0.05 eV (2.3%), and more held layers by 0.06 eV (2.9%), where the percentages are of those energies' mean size.", "method": "Plane-wave PAW DFT in our DFT code. rev-vdW-DF2 made the structures and vibrations, from starts that learned potentials proposed, and r²SCAN+rVV10, optB88-vdW and RPBE are single points on those structures. optB88-vdW is close kin to rev-vdW-DF2, so their agreement shows little. RPBE has no dispersion, so it binds large fragments too weakly, to the slab and to each other. A star marks what is adsorbed. Energies are electronic, with no zero-point energy unless they say so. PET-MAD ran with D3 dispersion. The slab is Ir96, with its lowest 64 atoms held, in a cell of 1.03 nm² by 27.5 Å, with a dipole correction. Its k-mesh is 2×2 shifted for structures and 3×3 shifted for energies, which are extrapolated from a Gaussian smearing of 0.2 eV. Each energy had a search for lower electronic states. rev-vdW-DF2's also tested for a magnet, and the other methods have spin only where it found one. In a bond or a structure the slab's atoms are marked (s) and the layer's (l), and z is from the slab's highest atom under the layer alone. Atoms count as bonded within 1.22 times the sum of their covalent radii plus 0.1 Å, and hollows of different stacking aren't told apart. Wavenumbers are with the slab held still, so by the reduced mass the stretch of a bond to one of its atoms is too low, by up to about half where that atom is much the lighter. The layer is held still too, so the stretch of a heavy atom's bond to one of its light atoms can be several times too low. The layer's copies are spectators, and whatever the equation names is added to them. Every structure has that same count, which stay whole on the slab but are arranged anew, and its energy is taken against the layer alone, as its own search arranged it, which needn't be the lowest way. What is added can squeeze the spectators into the rest of a small cell, which can cost more than on a wide face at this coverage. Only a metal atom that is added, bare or in a complex, may bond to spectators, and not if one of its ligands is their like. Any other bond to one counts as another species, and so as another step. Whether such a layer would form, or last at a process's temperature, isn't tested here.", "the_layer_alone_in_rev-vdW-DF2": {"copies_by_their_bonds": {"Cl to 1 Ir": 4, "Cl to 3 Ir": 4}}, "known_errors": ["Against 9 binding energies of H, O and small molecules on Ru, Rh and Ir, derived from measurements, the mean absolute error was 0.33 eV (29% of the mean size) in rev-vdW-DF2, 0.49 (43%) in r²SCAN+rVV10, 0.33 (29%) in optB88-vdW and 0.29 (25%) in RPBE. In rev-vdW-DF2, all of them were too strong. RPBE's error is mostly that of NH₃ and two alkanes, which it binds too weakly or not at all. In rev-vdW-DF2, 7 differences between them of over 0.2 eV (0.61 on average) were 25% off, and 100% had the right sign. So rev-vdW-DF2 missed our pass mark (0.2 eV and 25%, with differences under 50% off and 85% right in sign). Trends between faces are barely tested. No measured case had a halogen, a precursor or a large ligand, or was on Mo or a compound.", "That check is of clean faces. Among spectators only two values were checked, water's binding among O on Ru and CO's barrier to burning among O on Rh (with 0.44 of a layer, against the measured 0.5), and the mean absolute error was 0.18 eV (20% of the mean size) in rev-vdW-DF2, 0.33 (37%) in r²SCAN+rVV10, 0.18 (21%) in optB88-vdW and 0.27 (30%) in RPBE. These are too few for a pass.", "A lower arrangement may exist. A fragment that is no step's reactant has seldom had such a start.", "Of 161 random states and tops on covered faces, a search twice as long from another seed found one lower by over 0.1 eV for 29 (18%), by 1.12 eV at most, and only a higher one for 25. It found one for 1 of the 2 that had none.", "In 14 random cases with no spin in the narrower cells, VASP's r²SCAN+rVV10 gave the saddles' heights over their two ends within 0.008 eV of this program's on average (1.0% of their mean size), and 0.04 eV at worst."], "search": "The learned potential PET-MAD relaxed 72 starts, and then 32 changes to the lowest. Some were set aside, as it bonded to a spectator (24 starts). Another learned potential relaxed the lowest again. DFT relaxed 5 of the proposed structures.", "reaction": "CH4(g) + H2O(g) → CH2OH* + 1.5 H2(g)", "its_energy_eV": {"covered": {"rev-vdW-DF2": 1.24, "r²SCAN+rVV10": 1.25, "optB88-vdW": 1.17, "RPBE": 2.45, "range": "1.28 eV, 84% of their mean size (0.08 eV without RPBE)", "signs": "agree"}, "clean": {"rev-vdW-DF2": 0.74, "r²SCAN+rVV10": 0.68, "optB88-vdW": 0.73, "RPBE": 1.61}}, "rise_from_the_clean_face_eV": {"rev-vdW-DF2": 0.5, "r²SCAN+rVV10": 0.57, "optB88-vdW": 0.43, "RPBE": 0.84, "range": "0.41 eV, 70% of their mean size (0.14 eV without RPBE)", "signs": "agree"}, "in_rev-vdW-DF2": {"bonded": "C to 1 Ir; O to 1 Ir", "bonded_on_the_clean_face": "C to 1 Ir; O to 1 Ir", "bonds_to_the_slab_Å": {"C1–Ir(s)": [2.1], "O4–Ir(s)": [2.15]}, "own_bonds_Å": {"C1–H2": 1.09, "C1–H3": 1.1, "C1–O4": 1.47, "O4–H5": 1.01}, "bader_charge_e": -0.02, "bader_charges_e": {"C1": 0.26, "H2": 0.07, "H3": 0.06, "O4": -1.0, "H5": 0.59}, "work_function_eV": {"the_layer_alone": 6.01, "with_it": 5.77}, "wavenumbers_cm-1": "201 222 287 372 548 718 816 827 1096 1168 1265 1386 2986 3035 3066", "to_the_nearest_spectators_Å": ["H5–Cl(l) 2.05", "H3–Cl(l) 2.47", "H2–Cl(l) 2.50"], "structure_Å": "C1 0.00 0.00 2.02; H2 0.96 0.14 2.53; H3 -0.62 -0.73 2.55; O4 -0.67 1.30 2.02; H5 -1.61 1.23 2.38; Ir(s) 0.33 -0.56 0.02; Ir(s) -0.98 1.74 -0.06; Cl(l) -3.66 1.23 2.32; Cl(l) -2.32 -2.40 1.93; Cl(l) 3.22 0.96 1.86"}, "run_times": ["a search for a fragment's layers with the learned potential PET-MAD (112 atoms): 2,053 s on 16 vCPUs (AMD EPYC).", "anneals by molecular dynamics, and relaxations with a learned potential, and not DFT (104 atoms): 101 s on one shared H100.", "relaxations with a learned potential, and not DFT, 2 runs (104 to 109 atoms): 1 s each on one shared H100.", "rev-vdW-DF2 relaxation of a slab in our DFT code, 10 runs (104 to 109 atoms): 65 to 516 s each on 16 vCPUs (AMD EPYC, Intel Xeon).", "rev-vdW-DF2 single point on a slab in our DFT code, with a search for lower electronic states, 4 runs (104 to 109 atoms): 75 to 1,113 s each on 16 vCPUs (AMD EPYC, Intel Xeon).", "a search for a fragment's poses with the learned potential PET-MAD (101 atoms): 215 s on 16 vCPUs (AMD EPYC).", "a search for a fragment's poses among spectators with the learned potential PET-MAD (109 atoms): 409 s on 16 vCPUs (Intel Xeon).", "r²SCAN+rVV10 single point on a slab in our DFT code, with a search for lower electronic states, 2 runs (104 to 109 atoms): 242 to 271 s each on 16 vCPUs (AMD EPYC).", "optB88-vdW single point on a slab in our DFT code, with a search for lower electronic states, 2 runs (104 to 109 atoms): 56 to 247 s each on 16 vCPUs (AMD EPYC, Intel Xeon).", "RPBE single point on a slab in our DFT code, with a search for lower electronic states, 2 runs (104 to 109 atoms): 60 to 75 s each on 16 vCPUs (AMD EPYC).", "rev-vdW-DF2 force constants of an adsorbate by finite differences in our DFT code (109 atoms): 913 s on 16 vCPUs (AMD EPYC)."]}